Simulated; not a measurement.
{"formula": "NiVO3", "space_group": "P-1", "property": "Bader charges", "method": {"name": "r²SCAN+U (U = 2.4 eV on Ni and 1 eV on V), with Bader's analysis of the density", "program": "our DFT code", "known_error": "In our tests on over 100 crystals, our DFT code's and VASP's mean charges of an element differed by 0.01 e in the median, and by about 0.3 e at most, in perchlorates, where our DFT code's match a calculation with all the electrons."}, "notes": ["Sites are numbered by element in the order of the structure's list, and are given only where an element's atoms differ by 0.05 e or more.", "A Bader charge is not an oxidation state: in a salt it's usually smaller, and in an alloy it also counts how the atoms share the space.", "Our own script averages the atoms' charges, and gives any maximum of the density on a bond between two like atoms of a non-metal or metalloid to those atoms.", "The remaining notes are on the crystal's structure and ground state.", "In our tests on oxides, the gap in r²SCAN with a U missed measured ones by 0.5 eV on average, and was about as often too wide as too narrow.", "r²SCAN+U can choose the wrong magnetic order, or give one to a crystal that really has none."], "structure": {"cell": {"a": 4.896, "b": 4.982, "c": 5.366, "alpha": 62.64, "beta": 64.54, "gamma": 61.33}, "sites": [["Ni", "2i", 0.1519, 0.148, 0.0522], ["V", "2i", 0.3571, 0.3385, 0.4433], ["O", "2i", 0.0723, 0.4438, 0.2618], ["O", "2i", 0.265, 0.9367, 0.7364], ["O", "2i", 0.4596, 0.7284, 0.2599]], "relaxed_in": "r²SCAN+U (U = 2.4 eV on Ni and 1 eV on V)", "starting_structure": "a calculated one from the Materials Project"}, "values": {"mean_charges_e": {"Ni": 1.37, "V": 2.19, "O": -1.18}, "charges_of_unlike_sites_e": {"O1": -1.16, "O2": -1.19, "O3": -1.21}, "mean_basin_volumes_Å3": {"Ni": 8.6, "V": 6.9, "O": 11.2}}, "ground_state": {"method": "r²SCAN+U", "program": "our DFT code", "energy_above_hull_meV_per_atom": 12, "magnetic_order": "antiferromagnetic"}, "notes_on_the_results": {"notes": ["The remaining notes are on the crystal's structure and ground state.", "The crystal's relaxation began in space group P1 with 10 atoms in the primitive cell, and ended within 0.03 Å of the higher symmetry of space group P-1."]}, "run_times": {"this_property": ["Our DFT code, r²SCAN+U single point with Bader charges (20 atoms, 224 k-points, spin-polarised): 33 s on 16 vCPUs (AMD EPYC)."]}}